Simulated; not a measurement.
{"formula": "Li2UMo2O10", "space_group": "P-1", "property": "large polarons", "method": {"name": "r²SCAN, by Fröhlich's model and Feynman's solution of it, from the band masses, the Born charges and the vibrations at Γ", "program": "dft", "known_error": "In our tests on six simple semiconductors and halides, the electrons' coupling lay within 20% of the value that follows from measurements in five (listed by Devreese, arXiv:cond-mat/0004497) and was half of it in CuCl (whose measured phonon we took from memory), and holes, edges of d or f bands and compounds of Pb, Bi or Po weren't tested."}, "notes": ["Spin–orbit coupling is left out. Where an edge is made of the levels of U, other than s levels, it can change that carrier's mass severalfold, and the other values change with the mass.", "Masses are in electron masses, at the polar phonons' energy from each band edge, and α is the Fröhlich coupling. The model leaves out short-range forces, which can trap a carrier whatever its α.", "Here k is in the reciprocal vectors of the cell that is given.", "The remaining notes are on the crystal's structure and ground state.", "Where empty 5f levels set the gap, that in r²SCAN can be far narrower than a hybrid functional's, and we haven't tested it against measurement.", "With spin–orbit coupling a gap in r²SCAN is usually too narrow, so it needn't be nearer the real one than the gap without."], "caution": "Some of these results are doubtful; see the notes after them.", "structure": {"cell": {"a": 5.391, "b": 5.814, "c": 8.241, "alpha": 108.1, "beta": 100.44, "gamma": 104.6}, "sites": [["Li", "2i", 0.4768, 0.2148, 0.4263], ["U", "1a", 0, 0, 0], ["Mo", "2i", 0.0813, 0.3459, 0.6949], ["O", "2i", 0.0235, 0.6256, 0.8243], ["O", "2i", 0.2085, 0.2072, 0.8439], ["O", "2i", 0.2215, 0.8724, 0.4555], ["O", "2i", 0.3043, 0.4316, 0.5777], ["O", "2i", 0.31, 0.061, 0.1593]], "relaxed_in": "r²SCAN", "starting_structure": "a measured one from the Crystallography Open Database"}, "values": {"electron_frohlich_coupling": 21.5, "electron_polaron_binding_meV": null, "electron_polaron_mass_m_e": null, "hole_frohlich_coupling": null, "hole_polaron_binding_meV": null, "hole_polaron_mass_m_e": null, "mean_longitudinal_polar_phonon_meV": 68}, "ground_state": {"method": "r²SCAN", "program": "dft", "energy_above_hull_meV_per_atom": 0, "magnetic_order": "none"}, "notes_on_the_results": {"notes": ["ε∞ is 3.38 and ε₀ is 8.14, and 1/ε∞ − 1/ε₀, as a mean over directions, is 0.172. The longitudinal polar modes that screen most lie between 31 and 118 meV. One mean stands for them only roughly.", "Electrons, at the zone-boundary point k = (0.5, 0, −0.5): the conductivity mass is 64, and α uses ⟨√m⟩² = 73. Summed over the polar modes, α is 21.48, and with a mean phonon of 68 meV the length √(ħ/2mω) is 0.9 Å. The polaron is bound by 3530 meV, and its mass is 340000. By direction and band, the masses run from about 43 to 200 or more, so one mass stands for them only roughly. The polaron's binding and mass count as no value, since so strongly coupled a carrier may well trap itself and hop, which a large polaron's model doesn't describe.", "Holes, at the zone-boundary point k = (0.5, −0.5, 0.5): the conductivity mass is 11, and α uses ⟨√m⟩² = 18. Summed over the polar modes, α is 10.80, and with a mean phonon of 68 meV the length √(ħ/2mω) is 1.7 Å. The polaron is bound by 1040 meV, and its mass is 1800. By direction and band, the masses run from about 8.9 to 120 or more, so one mass stands for them only roughly. The polaron's binding and mass are unsure, since so strongly coupled a carrier may well trap itself and hop, which a large polaron's model doesn't describe. None of these numbers for the holes counts as a value, since their band is so far from a parabola that the fitted conductivity mass may be far too light, and since in r²SCAN another valley at a point near k = (0.49, −0.5, 0.03), or a flat stretch of the band, lies within 0.05 eV of their edge, and the model leaves that out."]}, "run_times": {"this_property": ["r²SCAN DFPT Γ-point phonons, permittivity and Born charges with their ground state (15 atoms, 75 k-points, 144-point k-mesh for the field's response in a reduced basis, 384-point k-mesh for the sum of the electric susceptibility): 14 min on 16 vCPUs (AMD EPYC).", "r²SCAN single point with band energies, 2 runs (15 atoms, 60 k-points, bands at 189 k-points): 12 to 14 s each on 16 vCPUs (AMD EPYC).", "r²SCAN single point with band energies, 2 runs (15 atoms, 60 k-points): 18 s (bands at 7 k-points) and 18 s (bands at 15 k-points) on 4 vCPUs (AMD EPYC).", "Together these used 4.0 vCPU-hours."]}}